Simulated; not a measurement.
{"formula": "NaCuScTe3", "space_group": "P2_1/m", "property": "orbital make-up of the electronic states", "method": {"name": "r²SCAN+rVV10, with Löwdin's projections of the states", "program": "our DFT code", "known_error": "In our tests on 61 crystals, our DFT code and VASP agreed within 0.05 eV on a centre and 1 point on a share nine times in ten, but another choice of orbitals often changes a share by 10 to 60% of itself, and typically moves a centre by 0.1 eV, or by 0.3 for an early metal's d and 0.7 for a metal's p."}, "notes": ["Our DFT code projects the states on free atoms' orbitals, made orthogonal by Löwdin's method, and our own script averages over energy, so counts and shares are approximate.", "A shell's centre is the mean energy of the middle 80% of its filled states, over all its element's atoms, and its marks are the means around their 10% and 90% points. Its count includes its share of the bonds, so a formally empty shell has one too.", "Energies are from the Fermi level, and states are counted down to −12 eV, or −17 for Sc 3d, Te 5s and Te 5p. A shell may have gaps between its marks, so its centre is a mean and needn't be a level. Weight in a distant band can pull a mark far out, and the centre too.", "Densities of states are of both spins, and are converged to about 5%, except beside narrow peaks and in dips. Those at the Fermi level are averaged over about 0.1 eV, so beside a steep edge they take in its tail.", "The rest of the states lies in shells that aren't named, such as most elements' outer s, or in no orbital, as between the atoms. Most metals' empty p shells aren't projected on, so their neighbours' counts and shares take in part of that weight.", "The d shell of Sc is wide enough to take in part of the neighbours' states, so its weight in the filled states and at the Fermi level can be too high.", "These states are calculated without spin–orbit coupling, which would split Te 5p."], "structure": {"cell": {"a": 8.824, "b": 3.999, "c": 9.8, "beta": 109.11}, "sites": [["Na", "2e", 0.2038, 0.25, 0.2452], ["Cu", "2e", 0.0777, 0.25, 0.5883], ["Sc", "2e", 0.6757, 0.25, 0.1563], ["Te", "2e", 0.0956, 0.25, 0.8583], ["Te", "2e", 0.5618, 0.25, 0.8394], ["Te", "2e", 0.7653, 0.25, 0.4716]], "relaxed_in": "r²SCAN+rVV10", "starting_structure": "a calculated one from the Alexandria database"}, "values": {"filled_shells": {"Cu 3d": {"electrons_per_atom": 9.7, "centre_eV": -2.48, "lower_mark_eV": -3.6, "upper_mark_eV": -1.1}, "Sc 3d": {"electrons_per_atom": 1.8, "centre_eV": -1.94, "lower_mark_eV": null, "upper_mark_eV": -0.6}, "Te 5s": {"electrons_per_atom": 1.8, "centre_eV": -10.68, "lower_mark_eV": -11.4, "upper_mark_eV": -8.4}, "Te 5p": {"electrons_per_atom": 4.7, "centre_eV": -2.17, "lower_mark_eV": -4.1, "upper_mark_eV": -0.5}}, "states_at_the_fermi_level_per_eV_per_atom": 0.35, "mean_states_per_eV_per_atom_in_ranges_from_the_fermi_level": {"−1.5 to 0 eV": 0.86, "−0.3 to 0 eV": 0.52, "0 to 0.3 eV": 0.24, "0 to 1.5 eV": 0.11}, "shares_at_the_fermi_level_percent": {"Te 5p": 72, "Cu 3d": 16, "Sc 3d": 9, "Te 5s": 1, "the rest": 3}, "states_at_the_fermi_level_per_eV_per_atom_of_its_element": {"Cu 3d": 0.33, "Sc 3d": 0.18, "Te 5s": 0.006, "Te 5p": 0.5}}, "ground_state": {"method": "r²SCAN+rVV10", "program": "our DFT code", "energy_above_hull_meV_per_atom": 46, "magnetic_order": "none"}, "notes_on_the_results": {"notes": ["Part of Sc 3d lies far down, among the s bands, which pull its lower mark down to −6.8 eV, so that isn't given as a value.", "Within 1.5 eV of the Fermi level the density of states, per eV and atom and averaged over about 0.1 eV, is highest (1.28) at −1.40 eV. Unaveraged, it is under 0.002, as in a gap or a very light band, from about +0.97 to +1.37 eV."]}, "run_times": {"this_property": ["Our DFT code, r²SCAN+rVV10 single point with density of states (12 atoms, 180 k-points, 952-point k-mesh for the density of states): 82 s on 16 vCPUs (Intel Xeon)."]}}